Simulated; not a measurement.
{"conductor": "Ni2Al3 (D513)", "space_group": "P-3m1 (164)", "shape": "a free-standing wire along [2-1-10]", "atoms_in_the_bare_cut's_repeat": "Al19Ni12", "nominal_diameter_nm_at_r²SCAN's_lattice": 1.15, "series": ["The wires of Ni2Al3 (D513) along [2-1-10]", "Conductors' bare wires of about 1.25 nm in diameter"], "about": "The ballistic conductance counts the channels that are open along the current, with the atoms at rest. It's the most that this perfect periodic structure could pass, with ideal contacts, and isn't a resistivity: a real line conducts far less once it's longer than a mean free path, and roughness can scatter its surface's states most.", "method": "Plane-wave PAW DFT in VASP, in r²SCAN, PBEsol and RPBE, at 450 eV, with the datasets Al and Ni, about 11 Å of vacuum and no dipole correction. The structure is r²SCAN's, and in PBEsol and RPBE it's scaled evenly to that method's own bulk volume, without being relaxed again. The self-consistent run, which gives the work function, has a Gaussian smearing of 0.06 eV, and k-points that span 60 Å or more. In its fixed potential we took the bands and their slopes at 46 k-points in r²SCAN, on a mesh that is 3 times as fine near the Fermi level. Our own script then continued each level linearly across its cell of that mesh, found the chemical potential at 300 K, and averaged the number of open channels over the electrons' energies. The bulk's values are calculated likewise, along the same direction. The nominal diameter and cross-section are those of a cylinder that holds the conductor's atoms at the bulk's mean volume for an atom. The excess energy is at 0 K, over as much of the bulk crystal as its atoms make, with the rest as Al metal. That is a lower bound, as the conductor may form a richer compound before it can stand beside that element. 1 fΩ m² is 10⁻¹⁵ Ω m², and one quantum is 77.5 µS.", "structure_found_by": "Of the round cuts of about this diameter through the crystal, we took the one that breaks the fewest bonds for its girth and keeps near the formula, by a count of bonds and not by DFT. It keeps r²SCAN's bulk lattice along its axis, in the shortest repeat. PBEsol relaxed all its atoms, both as cut and from a shaken start with no symmetry. The shaken one ended no lower, to within 9 meV, so r²SCAN then relaxed the other. Longer repeats and other packings weren't searched, so it needn't be the lowest form, and a real wire might reconstruct or break up. r²SCAN's relaxation has 0.1 eV of smearing, and k-points that span 80 Å or more. With those it also tried a start with parallel moments and one with mixed signs. No moment of 0.1 μB stayed that lowers the cell by 3 meV, so the final runs start with no spin.", "tests": "Our sums gave free electrons' exact conductance within 1% in one, two and three dimensions, but they can miscount at a node or a small gap, usually upwards, unless the mesh there is very fine. Several metals' bulk conductances are within about 1% of those that a second code, our DFT code, gave by another method, and CoSi's and CuAl2's within 3%. A finer mesh moved most tested bulks' by at most about 1%. In six wires, of Cu, Ru, Mo, NiAl, CoSi and NbAs, a cutoff of 600 eV, 5 Å more vacuum or denser k-points in the self-consistent run moved r²SCAN's conductance by at most 1.3%, its excess energy by 0.2% and its work function by 0.09 eV (2%). Two other settings matter more. ", "lab_check": "The conductance hasn't been checked against measurements. The work functions missed our check, on 24 clean faces of ten elements, in films of 1.5 nm or more, against Derry, Kern and Worth's recommended values (as arXiv:1902.07811 quotes them). On average r²SCAN's were 0.28 eV (5.9%) off, PBEsol's 0.20 eV (4.2%) and RPBE's 0.41 eV (8.7%), mostly too low, where our mark was 5%. Their changes between faces were 38 to 43% off, against a mark of 35%, though about 89% had the right sign.", "results": {"r²SCAN": {"ballistic_conductance_along": {"[2-1-10]": {"in_quanta_of_2e2_over_h": 5.65, "per_area_of_the_cross_section_per_fOhm_m2": 0.419, "the_bulk's_per_fOhm_m2": 0.569, "over_the_bulk's": 0.736, "quanta_with_the_chemical_potential_shifted_by_eV": {"-0.2": 7.11, "-0.1": 6.19, "+0.1": 6.65, "+0.2": 6.51}, "conductivity_over_the_bulk's_if_all_states_had_one_lifetime": 0.498}}, "density_of_states_at_the_chemical_potential_per_eV_and_atom_of_the_conductor": 0.233, "the_bulk's_density_of_states": 0.245, "work_function_eV": 4.24, "excess_energy_eV_per_atom": 0.635, "excess_energy_per_nominal_surface_J_m2": 2.18}, "PBEsol": {"lengths_scaled_by": 1.0001, "ballistic_conductance_along": {"[2-1-10]": {"in_quanta_of_2e2_over_h": 6.02, "per_area_of_the_cross_section_per_fOhm_m2": 0.446, "the_bulk's_per_fOhm_m2": 0.596, "over_the_bulk's": 0.749, "quanta_with_the_chemical_potential_shifted_by_eV": {"-0.2": 7.6, "-0.1": 6.65, "+0.1": 6.58, "+0.2": 6.15}, "conductivity_over_the_bulk's_if_all_states_had_one_lifetime": 0.491}}, "density_of_states_at_the_chemical_potential_per_eV_and_atom_of_the_conductor": 0.279, "the_bulk's_density_of_states": 0.273, "work_function_eV": 4.22, "excess_energy_eV_per_atom": 0.634, "excess_energy_per_nominal_surface_J_m2": 2.17}, "RPBE": {"lengths_scaled_by": 1.017, "ballistic_conductance_along": {"[2-1-10]": {"in_quanta_of_2e2_over_h": 6.16, "per_area_of_the_cross_section_per_fOhm_m2": 0.441, "the_bulk's_per_fOhm_m2": 0.576, "over_the_bulk's": 0.767, "quanta_with_the_chemical_potential_shifted_by_eV": {"-0.2": 7.09, "-0.1": 6.48, "+0.1": 6.26, "+0.2": 6.47}, "conductivity_over_the_bulk's_if_all_states_had_one_lifetime": 0.503}}, "density_of_states_at_the_chemical_potential_per_eV_and_atom_of_the_conductor": 0.308, "the_bulk's_density_of_states": 0.286, "work_function_eV": 4.12, "excess_energy_eV_per_atom": 0.543, "excess_energy_per_nominal_surface_J_m2": 1.8}}, "agreement_on_the_conductance_per_area": {"[2-1-10]": {"range_across_methods_as_percent_of_their_mean": 6, "it_is": "below the bulk's in every method"}}, "inside_the_wire": {"about": "In r²SCAN. The shares of the conductance along [2-1-10] weigh each state by its projections on the atoms' spheres, which favour d orbitals.", "a_bond_joins_atoms_of_the_ideal_cut_within_A": 2.91, "percent_of_the_bulk's_bonds_lost": 21, "mean_change_in_a_bond's_length_percent": -0.8, "widest_distance_across_between_nuclei_A": 11.0, "percent_of_atoms_that_lost_a_bond": 65, "percent_of_the_conductance_on_those": 67}, "structure_in_r²SCAN": {"repeat_A": [[4.0005, 0.0, 0.0]], "currents'_directions": {"[2-1-10]": [1.0, 0.0, 0.0]}, "atoms_A": [["Al", 2.0, 5.18, 9.509], ["Al", 0.0, 6.296, 11.003], ["Ni", 0.0, 6.277, 8.504], ["Ni", 2.0, 5.168, 11.925], ["Al", 0.0, 3.986, 7.667], ["Ni", 2.0, 5.201, 7.12], ["Al", 2.0, 2.98, 10.918], ["Al", 2.0, 7.436, 7.909], ["Ni", 2.0, 2.896, 8.532], ["Al", 0.0, 4.012, 12.879], ["Al", 0.0, 8.546, 9.506], ["Al", 2.0, 7.464, 12.625], ["Ni", 0.0, 6.323, 13.414], ["Al", 0.0, 1.715, 9.563], ["Ni", 0.0, 8.679, 11.865], ["Al", 0.0, 6.407, 6.018], ["Ni", 0.0, 8.623, 7.069], ["Ni", 0.0, 1.812, 11.934], ["Ni", 2.0, 2.906, 13.251], ["Al", 2.0, 9.728, 10.914], ["Ni", 2.0, 9.776, 8.519], ["Al", 2.0, 2.741, 6.033], ["Al", 2.0, 5.314, 14.315], ["Ni", 0.0, 1.675, 7.232], ["Al", 2.0, 4.969, 4.776], ["Al", 2.0, 0.631, 7.625], ["Al", 0.0, 8.613, 14.248], ["Ni", 2.0, 9.634, 13.303], ["Al", 2.0, 0.702, 12.265], ["Al", 2.0, 9.398, 6.161], ["Al", 0.0, 10.841, 8.109]]}, "run_times": ["r²SCAN relaxation of a bulk crystal, in VASP, 4 runs (1 to 5 atoms): 12 to 247 s each on 16 vCPUs (AMD EPYC).", "r²SCAN bands of a bulk crystal, in VASP (5 atoms): 416 s on 32 vCPUs (AMD EPYC).", "PBEsol relaxation of a bulk crystal, in VASP, 4 runs (1 to 5 atoms): 6 to 65 s each on 16 vCPUs (AMD EPYC, Intel Xeon).", "PBEsol bands of a bulk crystal, in VASP (5 atoms): 139 s on 32 vCPUs (AMD EPYC).", "RPBE relaxation of a bulk crystal, in VASP, 4 runs (1 to 5 atoms): 6 to 54 s each on 16 vCPUs (AMD EPYC).", "RPBE bands of a bulk crystal, in VASP (5 atoms): 192 s on 32 vCPUs (AMD EPYC).", "PBEsol relaxation of a wire, in VASP, 2 runs (31 atoms): 535 to 568 s each on 32 vCPUs (AMD EPYC).", "r²SCAN relaxation of a wire, in VASP (31 atoms): 1,772 s on 32 vCPUs (AMD EPYC).", "r²SCAN single point of a wire, in VASP, 2 runs (31 atoms): 1,293 to 3,297 s each on 32 vCPUs (AMD EPYC, Intel Xeon).", "r²SCAN bands of a wire, in VASP (31 atoms): 1,616 s on 32 vCPUs (AMD EPYC).", "r²SCAN single point of a bulk crystal, in VASP, 2 runs (1 to 5 atoms): 20 to 537 s each on 16 vCPUs (AMD EPYC).", "PBEsol bands of a wire, in VASP (31 atoms): 1,382 s on 32 vCPUs (AMD EPYC).", "PBEsol single point of a bulk crystal, in VASP, 2 runs (1 to 5 atoms): 5 to 163 s each on 16 vCPUs (AMD EPYC).", "RPBE bands of a wire, in VASP (31 atoms): 916 s on 32 vCPUs (Intel Xeon).", "RPBE single point of a bulk crystal, in VASP, 2 runs (1 to 5 atoms): 37 to 246 s each on 16 vCPUs (AMD EPYC, Intel Xeon)."]}